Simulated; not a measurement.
{"film": "amorphous In–Zn oxide (In:Zn = 5:1)", "defect": "one H in an oxygen vacancy", "method": "Plane-wave PAW DFT in VASP 6.6.1, with the potentials In_d, Ga_d_GW, Zn, O and H, at 450 eV, in a periodic amorphous cell of about 72 metal atoms, made self-consistent at the one k-point (¼, ¼, ¼). Each run begins with a rough one in PBEsol, which in a charged cell gives a BRMIX warning, as it starts from neutral atoms. Every run is a single point at a structure that r²SCAN relaxed in our DFT code, in a cell that a learned potential had quenched. A defect's structure is a minimum from a search about one site. It needn't be the lowest there, nor its charge the stable one. The cell has one defect for about 100 O, and a uniform background cancels any charge. Its O are matched to the perfect film's by the least movement, which also names any vacant site, and a distance from the defect is from the nearest of that site and its H. r²SCAN and LAK are meta-GGAs, and HSE06 is a screened hybrid. A hyperfine coupling, as ESR or ENDOR sees it, is between the cell's one unpaired electron and a nucleus, with the atoms at rest, scalar relativity and no spin–orbit coupling. It has an isotropic (Fermi contact) part and a dipolar one, and its principal values include both. The core's polarisation is included for O, and left out for the metals. The nuclear g-factors are 5.586 for ¹H, −0.758 for ¹⁷O, 1.231 for ¹¹⁵In, 1.344 for ⁶⁹Ga and 0.350 for ⁶⁷Zn, from PySCF's table. An atom's spin is that within its own sphere, so the atoms' spins add up to less than one, and H's small sphere holds only about 37% of a neutral H atom's. The spread is the share of the atoms over which the spin lies, by the participation ratio of their spins' sizes. The pattern's standard deviation is that in field of all the ESR lines together, resolved splittings included, from the couplings of all the cell's In, Ga and H, taken as those isotopes, over all directions, at a g of 2 and in a much greater field. It isn't one line's width, and where one nucleus gives most of it, ESR may see separate lines. In, Ga and Zn count as bonded to O within 2.65, 2.35 and 2.5 Å, and to H within 2.45, 2.2 and 2.25, and H to O within 1.3.", "film's_making": "The film is modelled by 7 cubic, periodic and stoichiometric cells of 174 atoms, with no surface and no hydrogen of their own. A learned potential cooled each from a melt, at 30 K/ps from 1,900 to 700 K, at no pressure. Most compositions were cooled more slowly, but those like this one then tend to crystallise. 1 more of this film's cells was dropped for beginning to crystallise. r²SCAN relaxed the cells to zero pressure, though a cube keeps a shear stress of about 1 GPa, and aged them: it put a vacancy (neutral, and +2) or a proton at each O, or a hydride beside each metal atom, relaxed, undid that and relaxed again, and kept any form that was over 0.04 eV lower with no O–O or metal–metal bond. A wider search can still find lower ones. A sputtered or ALD film isn't made so, and its structure may differ.", "known_errors": "Such a form is almost never the stable one, and many sites have none. Of about 2,100, 99% lay over the mean of the two neighbouring charges in HSE06, and a neutral H atom by 1.7 to 3.2 eV. In eight small radicals in r²SCAN, each element's largest principal values were on average within 3% of those of PySCF with all electrons. In another, whose spin lies in a p orbital of O, r²SCAN's isotropic part there was 50% too large, and HSE06's 4%. At a Zn with spin in its d shell, the core's term that is left out can exceed the isotropic coupling. In six defects' cells in r²SCAN, four k-points moved the largest isotropic coupling by at most 3%, though in three the gap closed, so a larger cell, which wasn't tried, might not hold the electron so. LAK's and HSE06's values are at r²SCAN's structure, and would differ at their own. No second code has repeated a film.", "lab_check": "Against the largest principal values at ten nuclei, of interstitial Zn in ZnSe, H in CaF₂, muonium in MgO and the radicals ZnH, GaO and InO, HSE06's median miss was 5%, with eight within 30%, which passes our bars of 15% and three quarters. r²SCAN's was 5%, and LAK's 6%. But the only Ga and In among them, in GaO and InO, were 46 and 68% too small in HSE06, 30 and 44% in r²SCAN, and 10 and 12% in LAK. We found no measured coupling of a vacancy, or in a film.", "series": "Hyperfine couplings: single H atoms in oxygen vacancies in amorphous In–Zn oxide (In:Zn = 5:1)", "cell": {"name": "cell 7, site 101", "atoms_with_no_defect": "In60 Zn12 O102", "side_Å": 13.26, "film's_density_g/cm³": 6.63}, "charge": "0", "hydrogen_is": "H on metal", "metals_about_the_vacant_site_in_the_perfect_film": "In3", "atoms_within_4_Å_of_the_defect_or_described_below,_by_their_numbers_in_this_cell,_xyz_in_Å": "the vacant site: 0.11 0.07 0.22; H 173: 0.00 0.00 0.00; In 37: -1.23 -1.08 -0.88; In 22: -0.14 2.16 -0.08; In 32: 1.36 -0.53 1.94; O 123: 0.55 1.89 -2.10; O 86: 2.34 -1.90 0.79; O 92: -2.19 2.07 -0.43; In 41: -0.95 1.05 2.99; O 134: 2.36 1.28 2.14; O 95: -0.13 -2.80 -1.58; O 91: -0.08 2.81 1.91; O 100: -1.82 -2.57 0.68; O 84: -1.54 -0.37 -2.83; O 160: -3.26 -0.45 -0.55; Zn 71: 2.13 0.77 -2.50; O 115: 0.24 -1.99 2.91; In 21: 1.91 -2.81 -0.93; O 93: 1.78 3.24 -0.13; O 153: 2.55 -1.31 -2.27; O 135: -2.90 1.38 2.51; In 43: -1.25 2.59 6.31", "about_this_form": ["This form is a minimum in r²SCAN, but not in HSE06. Relaxing it in HSE06 in our DFT code led to another structure, with a move of 2.3 Å and a formation energy about 3.0 eV lower, whose highest electron lies in the conduction band. All values here, HSE06's included, are at r²SCAN's structure.", "This form is a separate and much higher structure, and not the next lower charge's form with one electron fewer.", "In r²SCAN this form's highest filled level lies over the conduction edge or within 0.3 eV of it, so in a larger cell the band may take its electrons.", "The perfect film here is a lower form of the cell, to which the search for this defect led."], "electrons": "one more than O²⁻, OH⁻, H⁻ and H₂ need", "spin's_spread": {"r²SCAN": 0.05, "LAK": 0.046, "HSE06": 0.044}, "atom_with_the_most_spin_in_its_sphere": {"r²SCAN": "In 41", "LAK": "In 41", "HSE06": "In 41"}, "nuclei,_which_are_any_H_and_the_atoms_with_the_most_spin_or_contact_density": [{"nucleus": "¹H of atom 173", "neighbours_(and_how_many_O_each_metal_has)": "In at 1.86 Å (4 O), In at 2.17 Å (4 O), In at 2.43 Å (4 O); nearest O at 2.88 and 3.04 Å", "spin_in_s,_p_and_d": {"r²SCAN": "0.010 0.001 0.000", "LAK": "0.010 0.001 0.000", "HSE06": "0.009 0.001 0.000"}, "isotropic_coupling_MHz": {"r²SCAN": 41.6, "LAK": 41.7, "HSE06": 34.9}, "principal_values_MHz": {"r²SCAN": [38.1, 38.7, 48.0], "LAK": [37.9, 38.6, 48.5], "HSE06": [31.0, 31.6, 42.1]}}, {"nucleus": "¹¹⁵In of atom 41", "neighbours": "O at 2.01, 2.03, 2.24 and 2.43 Å; nearest metal In at 2.99 Å", "from_the_defect_Å": 3.12, "in_the_perfect_film": "O at 2.03, 2.09, 2.11, 2.20 and 2.20 Å; nearest metal Zn at 3.06 Å", "moved_from_there_Å": 2.29, "spin_in_s,_p_and_d": {"r²SCAN": "0.089 0.082 0.004", "LAK": "0.098 0.096 0.000", "HSE06": "0.106 0.084 0.006"}, "isotropic_coupling_MHz": {"r²SCAN": 2755, "LAK": 2914, "HSE06": 2948}, "principal_values_MHz": {"r²SCAN": [2668, 2672, 2924], "LAK": [2816, 2822, 3105], "HSE06": [2854, 2858, 3132]}}, {"nucleus": "¹⁷O of atom 115", "neighbours_(and_how_many_O_each_metal_has)": "In at 2.03 Å (5 O), In at 2.08 Å (4 O), In at 2.16 Å (6 O)", "from_the_defect_Å": 3.38, "in_the_perfect_film": "In at 2.00 Å (5 O), In at 2.04 Å (5 O), In at 2.12 Å (6 O)", "moved_from_there_Å": 0.21, "spin_in_s,_p_and_d": {"r²SCAN": "0.007 0.103 0.000", "LAK": "0.007 0.105 0.000", "HSE06": "0.007 0.104 0.000"}, "isotropic_coupling_MHz": {"r²SCAN": -56.7, "LAK": -61.5, "HSE06": -57.4}, "principal_values_MHz": {"r²SCAN": [-36.5, -37.2, -96.5], "LAK": [-42.3, -43.0, -99.1], "HSE06": [-36.3, -37.1, -98.7]}}, {"nucleus": "¹⁷O of atom 134", "neighbours_(and_how_many_O_each_metal_has)": "In at 2.08 Å (4 O), In at 2.22 Å (6 O), In at 2.35 Å (6 O), In at 2.35 Å (6 O)", "from_the_defect_Å": 3.2, "in_the_perfect_film": "In at 2.08 Å (5 O), In at 2.22 Å (6 O), In at 2.27 Å (6 O), In at 2.33 Å (5 O)", "moved_from_there_Å": 0.16, "spin_in_s,_p_and_d": {"r²SCAN": "0.005 0.061 0.000", "LAK": "0.005 0.063 0.000", "HSE06": "0.005 0.063 0.000"}, "isotropic_coupling_MHz": {"r²SCAN": -42.7, "LAK": -43.9, "HSE06": -42.9}, "principal_values_MHz": {"r²SCAN": [-30.8, -31.1, -66.1], "LAK": [-32.3, -33.0, -66.5], "HSE06": [-30.6, -30.7, -67.5]}}, {"nucleus": "¹¹⁵In of atom 32", "neighbours": "O at 2.04, 2.08, 2.08 and 2.18 Å; H at 2.43 Å; nearest metal In at 2.99 Å", "from_the_defect_Å": 2.21, "in_the_perfect_film": "O at 2.04, 2.05, 2.08, 2.09 and 2.29 Å; nearest metal In at 3.22 Å", "moved_from_there_Å": 0.15, "spin_in_s,_p_and_d": {"r²SCAN": "0.023 0.025 0.015", "LAK": "0.023 0.029 0.014", "HSE06": "0.027 0.026 0.015"}, "isotropic_coupling_MHz": {"r²SCAN": 695, "LAK": 653, "HSE06": 725}, "principal_values_MHz": {"r²SCAN": [658, 663, 764], "LAK": [612, 616, 733], "HSE06": [684, 688, 802]}}, {"nucleus": "¹¹⁵In of atom 37", "neighbours": "O at 2.10, 2.15, 2.16 and 2.23 Å; H at 1.86 Å; nearest metal Zn at 3.10 Å", "from_the_defect_Å": 1.86, "in_the_perfect_film": "O at 2.04, 2.11, 2.16, 2.17 and 2.22 Å; nearest metal Zn at 3.10 Å", "moved_from_there_Å": 0.09, "spin_in_s,_p_and_d": {"r²SCAN": "0.008 0.010 0.002", "LAK": "0.007 0.011 0.002", "HSE06": "0.009 0.010 0.002"}, "isotropic_coupling_MHz": {"r²SCAN": 236, "LAK": 217, "HSE06": 236}, "principal_values_MHz": {"r²SCAN": [225, 225, 257], "LAK": [206, 206, 240], "HSE06": [224, 225, 258]}}, {"nucleus": "¹¹⁵In of atom 43", "neighbours": "O at 2.05, 2.18, 2.18, 2.18 and 2.41 Å; nearest metal Zn at 3.18 Å", "from_the_defect_Å": 6.72, "in_the_perfect_film": "O at 2.05, 2.16, 2.17, 2.22 and 2.35 Å; nearest metal Zn at 3.18 Å", "moved_from_there_Å": 0.06, "spin_in_s,_p_and_d": {"r²SCAN": "0.005 0.002 0.001", "LAK": "0.005 0.002 0.001", "HSE06": "0.005 0.002 0.001"}, "isotropic_coupling_MHz": {"r²SCAN": 164, "LAK": 126, "HSE06": 138}, "principal_values_MHz": {"r²SCAN": [161, 161, 168], "LAK": [123, 123, 131], "HSE06": [135, 135, 142]}}], "ESR_pattern's_standard_deviation_mT": {"whole": {"r²SCAN": 293.6, "LAK": 308.0, "HSE06": 313.3}, "without_the_nucleus_that_adds_most": {"r²SCAN": 78.3, "LAK": 72.6, "HSE06": 80.2}}, "run_times": ["r²SCAN single point with spin, and hyperfine couplings, in VASP (174 atoms): 2,141 s on 16 vCPUs (AMD EPYC).", "LAK single point with spin, and hyperfine couplings, in VASP (174 atoms): 2,202 s on 16 vCPUs (AMD EPYC).", "HSE06 single point with spin, and hyperfine couplings, in VASP (174 atoms): 3,901 s on 32 vCPUs (AMD EPYC)."]}